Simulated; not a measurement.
{"formula": "Li8TaNb7O24", "space_group": "R3", "property": "point defect", "of": {"defect": "Nb vacancy", "site": ["Nb", "9b", 0.1666, 0.8334, 0.1135]}, "method": {"name": "HSE06 supercell at one k-point, with the atoms relaxed from where r²SCAN left them after a search in PBEsol, and corrected for its size, with r²SCAN's changes of energy in a larger supercell of 160 atoms", "program": "VASP 6.6.1, with our DFT code for the band gap and the permittivities, and pydefect 0.10.1 for the correction", "known_error": "This sort of defect wasn't checked systematically, but donors' levels deeper than 0.1 eV were 0.3 eV from measured ones on average, and anion vacancies' 0.5 eV; those tests had no larger supercell and no relaxation in the hybrid."}, "notes": ["But for a few atoms, the crystal's cell is nearly 4 copies of a smaller one. The smaller cell's bands and phonon branches are folded into this one's zone, so a gap may be direct, or a state or mode lie at Γ, only by that folding.", "Each charge's spin was chosen at a k-point that splits degenerate levels, and in PBEsol unless another came close there, so a higher one may be the true one. Only the nearest neighbours are listed, so longer bonds may be left out. An element's sites are numbered in the order in which the structure lists them.", "The remaining notes are on the crystal's structure and ground state.", "In a wide-gap oxide of Ti, V, Nb, Ta, Mo or W, the gap in r²SCAN is typically 0 to 15% below the measured edge of absorption, by our tests."], "caution": "Some of these results are doubtful; see the notes after them.", "structure": {"cell": {"a": 10.274, "c": 13.874}, "sites": [["Li", "3a", 0, 0, 0], ["Li", "3a", 0, 0, 0.4978], ["Li", "9b", 0.0001, 0.4999, 0.4984], ["Li", "9b", 0.1666, 0.8326, 0.3323], ["Ta", "3a", 0, 0, 0.7836], ["Nb", "3a", 0, 0, 0.2802], ["Nb", "9b", 0.0021, 0.5017, 0.281], ["Nb", "9b", 0.1666, 0.8334, 0.1135], ["O", "9b", 0.0222, 0.1717, 0.2171], ["O", "9b", 0.022, 0.3508, 0.7168], ["O", "9b", 0.0225, 0.6721, 0.2174], ["O", "9b", 0.0237, 0.8515, 0.7173], ["O", "9b", 0.1494, 0.4777, 0.217], ["O", "9b", 0.1497, 0.6719, 0.7173], ["O", "9b", 0.1616, 0.0185, 0.8834], ["O", "9b", 0.1615, 0.1445, 0.3839]], "relaxed_in": "r²SCAN", "starting_structure": "an ordered model of a disordered alloy, made by putting other elements into a structure from the Materials Project or the Crystallography Open Database and relaxing it with the learned potential PET-OMat"}, "values": {"host_band_gap_eV": 5.13, "stable_charges": null, "transition_levels": [{"charges": "+3/+2", "above_valence_band_eV": null, "below_conduction_band_eV": null}, {"charges": "+2/0", "above_valence_band_eV": 1.41, "below_conduction_band_eV": 3.72}, {"charges": "0/-5", "above_valence_band_eV": 2.5, "below_conduction_band_eV": 2.63}]}, "ground_state": {"method": "r²SCAN", "program": "our DFT code", "energy_above_hull_meV_per_atom": 0, "magnetic_order": "none"}, "notes_on_the_results": {"notes": ["Charges from +3 to −5 were calculated, in a supercell of 80 atoms whose images lie 10.3 Å apart. There, at one mean-value k-point, away from Γ, VASP relaxed 233 defect structures with PBEsol, and then, with r²SCAN, the best at each charge that the defect held. A relaxation stops, often at its first step in the second functional, once it is predicted to gain under 4 meV more in the first or 8 meV in the second, and that gain is counted. One that runs out of steps may have up to 50 meV left. The size correction (after Kumagai and Oba) uses a static permittivity of 25 to 40 by axis. Each of three sites of Nb had its own search through the charges. The numbers here are for the site Nb3, on which the defect costs least in r²SCAN, to within 0.1 eV, in mid-gap.", "VASP then relaxed the perfect cell and nine of the defect's structures in HSE06, on the same lattice. The perfect cell's atoms moved by up to 0.03 Å, which gained 0.15 eV, and the defect's structures were given the same moves beforehand. The valence-band top is the perfect cell's highest level, moved by r²SCAN's step from its k-point to the true top. The gap of 5.13 eV is HSE06's by our DFT code on r²SCAN's structure, plus the 0.09 eV by which relaxing widened it at the cell's k-point. These values leave out spin–orbit coupling, which narrows the ground state's gap by 0.05 eV.", "A hybrid can put a charge's structures and spins in another order than r²SCAN does, and tends to favour bonds between anions. So any other one that r²SCAN had relaxed was to be repeated too, if by r²SCAN's differences of energy it would come within 0.5 eV of being stable in HSE06, or within 0.8 eV where it has more such bonds than r²SCAN's choice. That added five relaxations, at a charge of +3, +1 and −1, but none of them changes the stable states. These states were compared only in the first supercell.", "With r²SCAN, VASP also relaxed the states that are stable or nearly so in a larger supercell, of 160 atoms whose images lie 12.7 Å apart, and corrected them likewise. That changed their energies by +0.21 eV at +3, +0.23 eV at +2, +0.08 eV at +1, 0.00 eV at 0, +0.01 eV at −1, +0.05 eV at −2, 0.00 eV at −3, +0.06 eV at −4 and +0.11 eV at −5. HSE06 wasn't run in that cell, and its energies at those charges are given the same changes. A still larger cell might move a level by up to as much again, either way.", "The level (+2/0) lies 1.41 eV above the valence-band top and 3.72 eV below the conduction-band bottom. It takes more than one electron at once (negative U), and there the charge +1 lies 0.28 eV higher. (0/−5) lies 2.50 eV above the valence-band top and 2.63 eV below the conduction-band bottom. It takes more than one electron at once (negative U), and there the charge −1 lies 0.05 eV higher, −2 lies 0.40 eV higher, −3 lies 0.80 eV higher and −4 lies 0.50 eV higher.", "At a charge of −5, its 6 nearest O (at first 1.86 to 2.13 Å away) move about 0.2 Å outwards. At a charge of 0, with one unpaired electron and 96% of the atoms' spin on three O, one O atom nearby moves 1.8 Å, into the empty site, and then has 2 O at 1.33 Å. At a charge of +2, with one unpaired electron and 83% of the atoms' spin on three O, one O atom nearby moves 2.1 Å, into the empty site, and then has 2 O at 1.28 to 1.49 Å, while one other O atom moves 1.3 Å, and 4 atoms have between them formed 3 O–O bonds of 1.28 to 1.49 Å. At a charge of +3, with two unpaired electrons and 93% of the atoms' spin on four O, one O atom nearby moves 2.7 Å, into the empty site, and then has 1 O at 1.30 Å, while one other O atom moves 1.8 Å, and 6 atoms have between them formed 3 O–O bonds of 1.30 to 1.41 Å.", "The defect's own relaxation in HSE06 gained 0.83 eV at +3, 0.07 eV at +2, 0.04 eV at +1, 0.02 eV at 0, 0.11 eV at −1, 0.03 eV at −2, 0.02 eV at −3, 0.03 eV at −4 and 0.03 eV at −5.", "The following capture's numbers are only for information, and aren't settled, since one of its two states isn't counted as stable. At a charge of 0 the defect can capture an electron from the conduction-band bottom, which frees 2.59 eV. Its luminescence isn't settled, since with the atoms held the charge of −1 didn't stay on the defect, so these numbers are only for information. The atoms then rearrange, by 9.3 amu^½ Å in mass-weighted distance, and give 2.58 eV to phonons, so the emission peaks at 0.01 eV. Of that relaxation, 0.27 eV is the correction for the cell's size, mostly for the ions' polarisation beyond it. The motion and its forces are only those within the cell. An atom moves by 1.5 Å or more, so that distance is too long if a like site lies nearer. By the forces that set off that motion, the phonons' mean energy is 16 meV, and so the Huang–Rhys factor is 158. That makes the band 0.48 eV wide at half its height in the cold, and 0.87 eV at 300 K. The two states' parabolas cross 0.00 eV up, which is the classical barrier to capture without light. Any error in HSE06's gap passes into these energies. This capture is at the level (0/−1), 2.54 eV above the valence-band top and 2.59 eV below the conduction-band bottom. That isn't among the levels above, since the state at a charge of −1 misses being stable by 0.05 eV where it comes nearest. In that state, with two unpaired electrons and 94% of the atoms' spin on two O, one O atom nearby moves 1.5 Å towards the site, and then has 1 O at 1.21 Å.", "At a charge of +1 at least one starting structure didn't settle, or rearranged the whole cell, and is left out. At a charge of −3 or above, the vacancy's holes can bond the anions around it in many ways. So further starting structures brought those anions together, or moved one towards the empty site. The most promising new structures, if any, were also relaxed in r²SCAN, and count where it finds them clearly lower. A still lower one isn't ruled out. At a charge of −5 the correction for the cell's size is 2.1 eV. It takes the charge as a point, and hasn't been tested here at so high a charge, so what rests on that state is less sure than usual.", "The study in r²SCAN has these doubts, which the hybrid hasn't tested. With the Fermi level at the valence-band top, Ta on Nb's site and a distant vacancy of Ta together cost 4.7 eV less, so there this vacancy may turn into such a pair. With the Fermi level at the valence-band top, Li on Nb's site and a distant vacancy of Li together may cost less, so there this vacancy may turn into such a pair.", "In the study in r²SCAN, the last hole at a charge of +3 is bound hardly more deeply, if at all, than one that traps itself in the perfect crystal, which gains 0.76 eV with its self-interaction avoided. So it may belong or pass to the host, and that charge may not be stable. In such a compound of Nb and Ta, HSE06's gap may be too wide as well as too narrow, and the levels' depths err with it.", "Separate calculations, on this crystal or similar ones, suggest that, at a charge of +3, −2, −3, −4 or −5, the vacancy may have a lower structure than this search found. So the values that this is estimated to change most aren't given, and others may be off by some tenths of an eV. The other values and notes are for the structures that were found, which may persist behind a barrier that wasn't calculated."]}, "run_times": {"this_property": ["Our DFT code, HSE06 single point with band energies (40 atoms, 3×3×3 k-mesh, bands at 6 k-points): 4.4 min on 16 vCPUs (AMD EPYC).", "Our DFT code, r²SCAN single point with band energies (40 atoms, 54 k-points, bands at 4 k-points): 17 s on 16 vCPUs (AMD EPYC).", "Our DFT code, r²SCAN DFPT Γ-point phonons, permittivity and Born charges with their ground state (40 atoms, 3×3×3 k-mesh, further k-points of its own for the field's response): 2.0 min on 16 vCPUs (AMD EPYC).", "pydefect, finite-size charge corrections, 290 runs: 1 to 4 s each on 4 vCPUs, summing to 12 min.", "Its runs, timed or not, include those on the perfect crystal, and the semilocal search for the defect's structures."]}}